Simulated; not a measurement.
{"formula": "SrCa2V2O8", "space_group": "R-3", "property": "dielectric response", "method": {"name": "r²SCAN perturbation theory, at 0 K", "program": "dft", "known_error": "In our tests against measurements, in r²SCAN, electronic permittivities under 5, in transition metals' compounds, were typically 10% off (4 crystals), and static ones under 20 were 4% off (85, mostly measured at room temperature)."}, "notes": ["The indices and the reflectance, at normal incidence, hold well below the gap and above the vibrations, and the polarisability is by Clausius and Mossotti's relation.", "Tensors have x along a and y in the plane of a and b, and a Born tensor is that of the atom at its site's listed position, with a row for each direction of the field. An element's sites are numbered in the structure's order.", "The listed frequencies are harmonic, at Γ and transverse, with each degenerate set given once. Stability away from Γ wasn't calculated.", "The remaining notes are on the crystal's structure and ground state.", "In our tests on thirteen oxides of pentavalent V, the gap in r²SCAN was from 13% narrower than the measured one to 30% wider, and more often wider."], "values": {"static_permittivity": 16.0, "electronic_permittivity": 3.67, "ionic_permittivity": 12.3, "refractive_index": 1.92, "principal_refractive_indices": [1.915, 1.916, 1.916], "birefringence": 0.0, "reflectance_below_the_gap": 0.099, "electronic_polarisability_Å3_per_formula_unit": 19.1, "static_permittivity_tensor": [[18.9, 0, 0], [0, 18.9, 0], [0, 0, 10.3]], "electronic_permittivity_tensor": [[3.67, 0, 0], [0, 3.67, 0], [0, 0, 3.67]], "born_charges_e": [{"site": "Sr", "mean": 2.55, "tensor": [[2.77, -0.17, 0], [0.17, 2.77, 0], [0, 0, 2.12]]}, {"site": "Ca", "mean": 2.86, "tensor": [[2.68, 0.11, 0], [-0.11, 2.68, 0], [0, 0, 3.22]]}, {"site": "V", "mean": 3.43, "tensor": [[3.4, 0.02, 0], [-0.02, 3.4, 0], [0, 0, 3.49]]}, {"site": "O1", "mean": -1.68, "tensor": [[-0.97, -0.05, 0], [0.05, -0.97, 0], [0, 0, -3.09]]}, {"site": "O2", "mean": -1.96, "tensor": [[-2.15, -0.94, -0.4], [-0.94, -2.17, -0.48], [-0.42, -0.46, -1.56]]}], "infrared_active_frequencies_cm-1": [66, 175, 184, 222, 233, 264, 360, 370, 400, 779, 823, 902], "permittivity_that_each_adds": [5.69, 0.44, 2.21, 1.45, 1.09, 0.08, 0.04, 0.32, 0.02, 0.71, 0.14, 0.12], "other_optical_frequencies_cm-1": [141, 183, 190, 197, 225, 246, 344, 417, 436, 776, 851, 885], "highest_polar_longitudinal_frequency_cm-1": 975}, "structure": {"cell": {"a": 5.518, "c": 19.304}, "sites": [["Sr", "3a", 0, 0, 0], ["Ca", "6c", 0, 0, 0.1988], ["V", "6c", 0, 0, 0.4084], ["O", "6c", 0, 0, 0.3213], ["O", "18f", 0.0032, 0.427, 0.2296]], "relaxed_in": "r²SCAN", "starting_structure": "a calculated one, made by putting other elements into a structure from the Materials Project or the Crystallography Open Database and relaxing it with the learned potential PET-OMat"}, "ground_state": {"method": "r²SCAN", "program": "dft", "energy_above_hull_meV_per_atom": 0, "magnetic_order": "none"}, "notes_on_the_results": {"notes": ["Of the 12.3 that the ions add to the mean permittivity, 5.69 comes from the vibration at 66 cm⁻¹ (kinetic energy 62% Sr and 31% O), 2.21 from that at 184 cm⁻¹ (63% Ca and 29% O) and 1.45 from that at 222 cm⁻¹ (69% O and 13% Ca). The polar vibrations' mean frequency, weighted by what each adds and taken over inverse squares, is 93 cm⁻¹.", "The lowest optical vibration's kinetic energy is 62% Sr and 31% O, and the highest one's 84% O and 16% V.", "The structure's symmetry forbids piezoelectricity."]}, "run_times": {"this_property": ["r²SCAN DFPT Γ-point phonons, permittivity and Born charges with their ground state (13 atoms, 4×4×4 k-mesh, further k-points of its own for the field's response): 19 s on 16 vCPUs (AMD EPYC)."]}}